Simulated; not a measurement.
{"formula": "Pt2CuSi4", "space_group": "Cc", "property": "orbital make-up of the electronic states", "method": {"name": "r²SCAN, with Löwdin's projections of the states", "program": "our DFT code", "known_error": "In our tests on 61 crystals, our DFT code and VASP agreed within 0.05 eV on a centre and 1 point on a share nine times in ten, but another choice of orbitals often changes a share by 10 to 60% of itself, and typically moves a centre by 0.1 eV, or by 0.3 for an early metal's d and 0.7 for a metal's p."}, "notes": ["Our DFT code projects the states on free atoms' orbitals, made orthogonal by Löwdin's method, and our own script averages over energy, so counts and shares are approximate.", "A shell's centre is the mean energy of the middle 80% of its filled states, over all its element's atoms, and its marks are the means around their 10% and 90% points. Its count includes its share of the bonds, so a formally empty shell has one too.", "Energies are from the Fermi level, and states are counted down to −12 eV, or −17 for Si 3p. A shell may have gaps between its marks, so its centre is a mean and needn't be a level. Weight in a distant band can pull a mark far out, and the centre too.", "Densities of states are of both spins, and are converged to about 5%, except beside narrow peaks and in dips. Those at the Fermi level are averaged over about 0.1 eV, so beside a steep edge they take in its tail.", "The rest of the states lies in shells that aren't named, such as most elements' outer s, or in no orbital, as between the atoms. Most metals' empty p shells aren't projected on, so their neighbours' counts and shares take in part of that weight.", "These states are calculated without spin–orbit coupling, which would split Pt 5d."], "caution": "The crystal's structure or ground state is in some doubt; see the notes after the results.", "structure": {"cell": {"a": 7.265, "b": 10.058, "c": 6.998, "beta": 119.48}, "sites": [["Pt", "4a", 0, 0.1264, 0], ["Pt", "4a", 0.0047, 0.3741, 0.505], ["Cu", "4a", 0.0063, 0.1202, 0.5823], ["Si", "4a", 0.172, 0.4942, 0.8475], ["Si", "4a", 0.209, 0.0354, 0.3865], ["Si", "4a", 0.3299, 0.2226, 0.6329], ["Si", "4a", 0.331, 0.2327, 0.1894]], "relaxed_in": "r²SCAN", "starting_structure": "a calculated one from the Alexandria database"}, "values": {"filled_shells": {"Pt 5d": {"electrons_per_atom": 8.9, "centre_eV": -4.85, "lower_mark_eV": -7.1, "upper_mark_eV": -2.7}, "Cu 3d": {"electrons_per_atom": 9.7, "centre_eV": -3.81, "lower_mark_eV": -5.4, "upper_mark_eV": -2.6}, "Si 3p": {"electrons_per_atom": 2.7, "centre_eV": -4.08, "lower_mark_eV": -8.4, "upper_mark_eV": -0.8}}, "states_at_the_fermi_level_per_eV_per_atom": 0.23, "mean_states_per_eV_per_atom_in_ranges_from_the_fermi_level": {"−1.5 to 0 eV": 0.35, "−0.3 to 0 eV": 0.19, "0 to 0.3 eV": 0.28, "0 to 1.5 eV": 0.26}, "shares_at_the_fermi_level_percent": {"Si 3p": 63, "Pt 5d": 14, "Cu 3d": 6, "the rest": 18}, "states_at_the_fermi_level_per_eV_per_atom_of_its_element": {"Pt 5d": 0.11, "Cu 3d": 0.09, "Si 3p": 0.25}}, "ground_state": {"method": "r²SCAN", "program": "our DFT code", "energy_above_hull_meV_per_atom": 95, "magnetic_order": "none"}, "notes_on_the_results": {"notes": ["Within 1.5 eV of the Fermi level the density of states, per eV and atom and averaged over about 0.1 eV, is highest (0.46) at the lower end of that range. Within 1.5 eV of the Fermi level it is lowest (0.18) at −0.15 eV.", "The remaining notes are on the crystal's structure and ground state.", "Started from a learned potential's guess instead, DFT relaxes the crystal into another form, with space group Cc and 15.57 Å³ per atom, which is 6 meV per atom lower, and which the energy above the hull doesn't count."]}, "run_times": {"this_property": ["Our DFT code, r²SCAN single point with density of states (14 atoms, 294 k-points, 1,584-point k-mesh for the density of states): 3.2 min on 16 vCPUs (Intel Xeon)."]}}